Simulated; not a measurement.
{"formula": "Sc2MgPt9", "space_group": "P4/mmm", "property": "plasma frequency and Fermi velocity", "method": {"name": "r²SCAN", "program": "The DFT code and BoltzTraP2 26.3.1", "known_error": "In our tests on 28 metals, its plasma frequencies missed the measured ones by 13% in the median and were mostly too high, most of all in the magnets Fe and FeSn, at 1.7 and 2.6 times the measured."}, "notes": ["BoltzTraP2 interpolated the bands from 5000 irreducible k-points. The sums over the Fermi surface are at 300 K, without spin–orbit coupling. The plasma frequency is Drude's, unscreened. All electrons are taken to have one mean free path λ, which isn't calculated. Correlations that make electrons heavier are left out."], "structure": {"cell": {"a": 3.963, "c": 11.875}, "sites": [["Sc", "2g", 0, 0, 0.3304], ["Mg", "1a", 0, 0, 0], ["Pt", "1c", 0.5, 0.5, 0], ["Pt", "2e", 0, 0.5, 0.5], ["Pt", "2h", 0.5, 0.5, 0.3323], ["Pt", "4i", 0, 0.5, 0.1644]], "relaxed_in": "r²SCAN", "starting_structure": "a calculated one from the Alexandria database"}, "values": {"plasma_frequency_eV": 4.86, "rms_fermi_velocity_1e5_m_per_s": 4.21, "resistivity_times_mean_free_path_1e-16_ohm_m2": 9.78, "lowest_plasma_frequency_eV": 4.2, "highest_plasma_frequency_eV": 5.16, "resistivity_times_mean_free_path_along_best_axis_1e-16_ohm_m2": 8.7, "resistivity_times_mean_free_path_along_worst_axis_1e-16_ohm_m2": 13.0}, "ground_state": {"method": "r²SCAN", "program": "dft", "energy_above_hull_meV_per_atom": 2, "magnetic_order": "none"}, "notes_on_the_results": {"notes": ["The plasma frequency is 5.16 eV in the ab plane and 4.20 along c, with a root mean square of 4.86. On their own k-mesh, these sums have 0.79 states per eV and atom at the Fermi level.", "The resistivity times λ is 8.70 × 10⁻¹⁶ Ω m² in the ab plane and 13.0 along c, with a harmonic mean of 9.78."]}, "run_times": {"this_property": ["r²SCAN single point with band energies (12 atoms, 256 k-points, bands at 56 k-points): 21 s on 4 vCPUs (AMD EPYC).", "r²SCAN single point with band energies, 17 runs (12 atoms, 256 k-points): from 13 s (bands at 126 k-points) to 31 s (bands at 833 k-points) on 16 vCPUs (AMD EPYC), summing to 6.9 min.", "BoltzTraP2, band interpolation and Boltzmann transport, 5 runs (12 atoms, 11 bands): from 5 s (56 irreducible k-points) to 32 s (1,800 irreducible k-points) on 4 vCPUs (AMD EPYC), summing to 61 s.", "BoltzTraP2, band interpolation and Boltzmann transport (12 atoms, 11 bands, 5,000 irreducible k-points): 2.2 min on 32 vCPUs (AMD EPYC).", "Together these used 3.1 vCPU-hours."]}}